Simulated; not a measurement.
{"series": "Responses to fields and strains: HfO2 with n Ce on cation sites, in a cell of 32 formula units, with the dopants filling adjacent cation planes in turn, normal to the polar phase's b axis, stress-free", "what_changes": "the number n", "about": "These values are gathered from the members' own records, and the series may have further members that aren't given here. A pair of members is compared in the methods that have both. The methods disagree on it if two put it in opposite orders, each by more than any stated margin, and it's otherwise too close to tell if one is within that margin. Signs are counted likewise. A percentage is null where the mean size is within the margin. Agreement between methods doesn't show that they're right.", "quantities": [{"quantity": "the polar phase's mean static permittivity", "methods_and_checks": ["DFT, for one domain at 0 K, from structures that the learned potential PET-MAD proposed. Each functional has its own relaxations. Against measurements, the static permittivity of stress-free cells in r²SCAN+rVV10 had errors of −31 to +145% (8 values) in HfO2 and its alloys and −11 to +27% (6 values) in ZrO2 and its alloys."], "members": [{"member": "n = 0 (Hf32O64)", "r²SCAN+rVV10": 20.9, "r²SCAN": 21.6, "PBEsol": 22.3, "LDA": 21.1, "HSE06": 20.8}, {"member": "n = 2 (Hf30Ce2O64)", "r²SCAN+rVV10": 22.2, "r²SCAN": 22.9, "PBEsol": 23.6, "LDA": 22.4, "HSE06": 22.0}, {"member": "n = 4 (Hf28Ce4O64)", "r²SCAN+rVV10": 24.1, "r²SCAN": 24.8, "PBEsol": 25.7, "LDA": 24.5, "HSE06": 24.0}], "agreement": {"margin": 0.2, "all methods": {"on_each_member's_sign": {"agree": 3, "disagree": 0}, "on_each_pair's_order": {"agree": 3, "disagree": 0}}, "r²SCAN against r²SCAN+rVV10": {"on_each_member's_sign": {"agree": 3, "disagree": 0}, "on_each_pair's_order": {"agree": 3, "disagree": 0}, "mean_difference": 0.7, "mean_absolute_difference_as_percent_of_the_mean_size": 3.1, "mean_absolute_difference_in_changes_between_members_as_percent_of_their_mean_size": 0.0}, "PBEsol against r²SCAN+rVV10": {"on_each_member's_sign": {"agree": 3, "disagree": 0}, "on_each_pair's_order": {"agree": 3, "disagree": 0}, "mean_difference": 1.47, "mean_absolute_difference_as_percent_of_the_mean_size": 6.5, "mean_absolute_difference_in_changes_between_members_as_percent_of_their_mean_size": 6.2}, "LDA against r²SCAN+rVV10": {"on_each_member's_sign": {"agree": 3, "disagree": 0}, "on_each_pair's_order": {"agree": 3, "disagree": 0}, "mean_difference": 0.267, "mean_absolute_difference_as_percent_of_the_mean_size": 1.2, "mean_absolute_difference_in_changes_between_members_as_percent_of_their_mean_size": 6.2}, "HSE06 against r²SCAN+rVV10": {"on_each_member's_sign": {"agree": 3, "disagree": 0}, "on_each_pair's_order": {"agree": 3, "disagree": 0}, "mean_difference": -0.133, "mean_absolute_difference_as_percent_of_the_mean_size": 0.6, "mean_absolute_difference_in_changes_between_members_as_percent_of_their_mean_size": 3.1}}}, {"quantity": "the polar phase's e33, in C/m²", "methods_and_checks": ["DFT, for one domain at 0 K, from structures that the learned potential PET-MAD proposed. Each functional has its own relaxations. Signs are for an axis along the polarisation, as counted from the fluorite structure. This quantity wasn't checked against measurements in HfO2 or ZrO2."], "members": [{"member": "n = 0 (Hf32O64)", "r²SCAN+rVV10": -1.4, "r²SCAN": -1.27, "PBEsol": -1.34, "LDA": -1.47, "HSE06": -1.3}, {"member": "n = 2 (Hf30Ce2O64)", "r²SCAN+rVV10": -1.57, "r²SCAN": -1.42, "PBEsol": -1.5, "LDA": -1.66, "HSE06": -1.43}, {"member": "n = 4 (Hf28Ce4O64)", "r²SCAN+rVV10": -1.81, "r²SCAN": -1.61, "PBEsol": -1.65, "LDA": -1.77, "HSE06": -1.59}], "agreement": {"margin": 0.015, "all methods": {"on_each_member's_sign": {"agree": 3, "disagree": 0}, "on_each_pair's_order": {"agree": 3, "disagree": 0}}, "r²SCAN against r²SCAN+rVV10": {"on_each_member's_sign": {"agree": 3, "disagree": 0}, "on_each_pair's_order": {"agree": 3, "disagree": 0}, "mean_difference": 0.16, "mean_absolute_difference_as_percent_of_the_mean_size": 10.0, "mean_absolute_difference_in_changes_between_members_as_percent_of_their_mean_size": 17.1}, "PBEsol against r²SCAN+rVV10": {"on_each_member's_sign": {"agree": 3, "disagree": 0}, "on_each_pair's_order": {"agree": 3, "disagree": 0}, "mean_difference": 0.0967, "mean_absolute_difference_as_percent_of_the_mean_size": 6.1, "mean_absolute_difference_in_changes_between_members_as_percent_of_their_mean_size": 24.4}, "LDA against r²SCAN+rVV10": {"on_each_member's_sign": {"agree": 3, "disagree": 0}, "on_each_pair's_order": {"agree": 3, "disagree": 0}, "mean_difference": -0.04, "mean_absolute_difference_as_percent_of_the_mean_size": 4.2, "mean_absolute_difference_in_changes_between_members_as_percent_of_their_mean_size": 31.7}, "HSE06 against r²SCAN+rVV10": {"on_each_member's_sign": {"agree": 3, "disagree": 0}, "on_each_pair's_order": {"agree": 3, "disagree": 0}, "mean_difference": 0.153, "mean_absolute_difference_as_percent_of_the_mean_size": 9.6, "mean_absolute_difference_in_changes_between_members_as_percent_of_their_mean_size": 29.3}}}, {"quantity": "the polar phase's d33 with its plane clamped, in pm/V", "methods_and_checks": ["DFT, for one domain at 0 K, from structures that the learned potential PET-MAD proposed. Each functional has its own relaxations. Signs are for an axis along the polarisation, as counted from the fluorite structure. This quantity wasn't checked against measurements in HfO2 or ZrO2."], "members": [{"member": "n = 0 (Hf32O64)", "r²SCAN+rVV10": -3.42, "r²SCAN": -3.1, "PBEsol": -3.42, "LDA": -3.64, "HSE06": -3.11}, {"member": "n = 2 (Hf30Ce2O64)", "r²SCAN+rVV10": -4.05, "r²SCAN": -3.62, "PBEsol": -4.0, "LDA": -4.33, "HSE06": -3.56}, {"member": "n = 4 (Hf28Ce4O64)", "r²SCAN+rVV10": -4.86, "r²SCAN": -4.24, "PBEsol": -4.51, "LDA": -4.66, "HSE06": -4.06}], "agreement": {"margin": 0.05, "all methods": {"on_each_member's_sign": {"agree": 3, "disagree": 0}, "on_each_pair's_order": {"agree": 3, "disagree": 0}}, "r²SCAN against r²SCAN+rVV10": {"on_each_member's_sign": {"agree": 3, "disagree": 0}, "on_each_pair's_order": {"agree": 3, "disagree": 0}, "mean_difference": 0.457, "mean_absolute_difference_as_percent_of_the_mean_size": 11.1, "mean_absolute_difference_in_changes_between_members_as_percent_of_their_mean_size": 20.8}, "PBEsol against r²SCAN+rVV10": {"on_each_member's_sign": {"agree": 3, "disagree": 0}, "on_each_pair's_order": {"agree": 3, "disagree": 0}, "mean_difference": 0.133, "mean_absolute_difference_as_percent_of_the_mean_size": 3.2, "mean_absolute_difference_in_changes_between_members_as_percent_of_their_mean_size": 24.3}, "LDA against r²SCAN+rVV10": {"on_each_member's_sign": {"agree": 3, "disagree": 0}, "on_each_pair's_order": {"agree": 3, "disagree": 0}, "mean_difference": -0.1, "mean_absolute_difference_as_percent_of_the_mean_size": 5.7, "mean_absolute_difference_in_changes_between_members_as_percent_of_their_mean_size": 33.3}, "HSE06 against r²SCAN+rVV10": {"on_each_member's_sign": {"agree": 3, "disagree": 0}, "on_each_pair's_order": {"agree": 3, "disagree": 0}, "mean_difference": 0.533, "mean_absolute_difference_as_percent_of_the_mean_size": 13.0, "mean_absolute_difference_in_changes_between_members_as_percent_of_their_mean_size": 34.0}}}, {"quantity": "the tetragonal phase's mean static permittivity", "methods_and_checks": ["DFT, for one domain at 0 K, from structures that the learned potential PET-MAD proposed. Each functional has its own relaxations. Against measurements, the static permittivity of stress-free cells in r²SCAN+rVV10 had errors of −31 to +145% (8 values) in HfO2 and its alloys and −11 to +27% (6 values) in ZrO2 and its alloys."], "members": [{"member": "n = 0 (Hf32O64)", "r²SCAN+rVV10": 79.6, "r²SCAN": 122.1, "PBEsol": 85.4, "LDA": 56.2, "HSE06": 81.3}, {"member": "n = 2 (Hf30Ce2O64)", "r²SCAN+rVV10": 77.2, "r²SCAN": 130.3, "PBEsol": 79.0, "LDA": 51.9, "HSE06": 82.6}, {"member": "n = 4 (Hf28Ce4O64)", "note": "In r²SCAN the tetragonal cell has distorted with the cell's own period, and only 50% of the Hf and Zr that could have eight bonds keep them. That can halve its permittivity. The other methods are in a less distorted form. The tetragonal phase's atoms moved further after its cell was relaxed, which leaves a stress of 2.2 GPa in r²SCAN.", "r²SCAN+rVV10": 77.7, "r²SCAN": 52.4, "PBEsol": 77.9, "LDA": 52.2, "HSE06": 85.3}], "agreement": {"margin": 0.6, "all methods": {"on_each_member's_sign": {"agree": 3, "disagree": 0}, "on_each_pair's_order": {"agree": 0, "disagree": 3}}, "r²SCAN against r²SCAN+rVV10": {"on_each_member's_sign": {"agree": 3, "disagree": 0}, "on_each_pair's_order": {"agree": 1, "disagree": 1, "too_close_to_tell": 1}, "mean_difference": 23.4, "mean_absolute_difference_as_percent_of_the_mean_size": 51.6, "mean_absolute_difference_in_changes_between_members_as_percent_of_their_mean_size": 3266.7}, "PBEsol against r²SCAN+rVV10": {"on_each_member's_sign": {"agree": 3, "disagree": 0}, "on_each_pair's_order": {"agree": 2, "disagree": 0, "too_close_to_tell": 1}, "mean_difference": 2.6, "mean_absolute_difference_as_percent_of_the_mean_size": 3.3, "mean_absolute_difference_in_changes_between_members_as_percent_of_their_mean_size": 233.3}, "LDA against r²SCAN+rVV10": {"on_each_member's_sign": {"agree": 3, "disagree": 0}, "on_each_pair's_order": {"agree": 2, "disagree": 0, "too_close_to_tell": 1}, "mean_difference": -24.7, "mean_absolute_difference_as_percent_of_the_mean_size": 31.6, "mean_absolute_difference_in_changes_between_members_as_percent_of_their_mean_size": 87.5}, "HSE06 against r²SCAN+rVV10": {"on_each_member's_sign": {"agree": 3, "disagree": 0}, "on_each_pair's_order": {"agree": 0, "disagree": 2, "too_close_to_tell": 1}, "mean_difference": 4.9, "mean_absolute_difference_as_percent_of_the_mean_size": 6.3, "mean_absolute_difference_in_changes_between_members_as_percent_of_their_mean_size": 245.8}}}, {"quantity": "the monoclinic phase's mean static permittivity", "methods_and_checks": ["DFT, for one domain at 0 K, from structures that the learned potential PET-MAD proposed. Each functional has its own relaxations. Against measurements, the static permittivity of stress-free cells in r²SCAN+rVV10 had errors of −31 to +145% (8 values) in HfO2 and its alloys and −11 to +27% (6 values) in ZrO2 and its alloys."], "members": [{"member": "n = 0 (Hf32O64)", "r²SCAN+rVV10": 17.3, "r²SCAN": 17.6, "PBEsol": 18.2, "LDA": 17.5, "HSE06": 17.0}, {"member": "n = 2 (Hf30Ce2O64)", "r²SCAN+rVV10": 18.2, "r²SCAN": 18.6, "PBEsol": 19.2, "LDA": 18.4, "HSE06": 17.8}, {"member": "n = 4 (Hf28Ce4O64)", "note": "No value in r²SCAN+rVV10. It distorted past our own limits for counting it as that phase."}], "agreement": {"margin": 0.2, "all methods": {"on_each_member's_sign": {"agree": 2, "disagree": 0}, "on_each_pair's_order": {"agree": 1, "disagree": 0}}, "r²SCAN against r²SCAN+rVV10": {"on_each_member's_sign": {"agree": 2, "disagree": 0}, "on_each_pair's_order": {"agree": 1, "disagree": 0}, "mean_difference": 0.35, "mean_absolute_difference_as_percent_of_the_mean_size": 2.0, "mean_absolute_difference_in_changes_between_members_as_percent_of_their_mean_size": 11.1}, "PBEsol against r²SCAN+rVV10": {"on_each_member's_sign": {"agree": 2, "disagree": 0}, "on_each_pair's_order": {"agree": 1, "disagree": 0}, "mean_difference": 0.95, "mean_absolute_difference_as_percent_of_the_mean_size": 5.4, "mean_absolute_difference_in_changes_between_members_as_percent_of_their_mean_size": 11.1}, "LDA against r²SCAN+rVV10": {"on_each_member's_sign": {"agree": 2, "disagree": 0}, "on_each_pair's_order": {"agree": 1, "disagree": 0}, "mean_difference": 0.2, "mean_absolute_difference_as_percent_of_the_mean_size": 1.1, "mean_absolute_difference_in_changes_between_members_as_percent_of_their_mean_size": 0.0}, "HSE06 against r²SCAN+rVV10": {"on_each_member's_sign": {"agree": 2, "disagree": 0}, "on_each_pair's_order": {"agree": 1, "disagree": 0}, "mean_difference": -0.35, "mean_absolute_difference_as_percent_of_the_mean_size": 2.0, "mean_absolute_difference_in_changes_between_members_as_percent_of_their_mean_size": 11.1}}}]}